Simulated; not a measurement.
{"material": "amorphous SiO₂/largely crystalline HfO₂ with an oxide layer of 50% La and 50% Lu, at 3.6×10¹⁴ cations/cm²", "family": "thinner and thicker dipole layers between amorphous silica and largely crystalline hafnia", "design": {"dopant": "Lu", "codopant": "La", "share": 50, "cations": 4}, "added_cations_1e14_per_cm2": {"La": 1.81, "Lu": 1.81}, "method": "Learned potentials made this structure. NEP89 quenched the two films, and PET-MAD relaxed them, and then, with every mass set to 25 u, melted the middle of the stack at 5000 K, held it at 3200 K for 4.5 ps, cooled it to 1400 K in 9 ps and then to 100 K, and relaxed it. r²SCAN at 500 eV (PAW, Γ point, dipole correction) then relaxed it for up to 12 steps, towards 0.12 eV/Å. Atoms tagged 0 stayed where the potentials put them, and those tagged 2 moved as one body. The undoped stacks' and crystalline oxides' values were calculated beforehand in the DFT code, with the same PAW files. A threshold shift is the vacuum step of a blank, which is the same stack with a layer of HfO₂, less this stack's. The blank's layer has as many cations as this one. What HSE06 adds to the blank is taken from a blank with eight. No cell was tested for whether bonds still join the silica to the hafnia.", "check_against_measurements": "At this dose the method failed its check. With La, Al and Y, mean shifts from the blank were 0.165 V off, where predicting no shift gives 0.166, though the three came out in the measured order. From the stack with no layer, which wasn't the check's zero, they were 0.05 V off. The measured values were interpolated or scaled from other doses, and the other elements and quantities are unchecked at this one. Measured with La alone, in other stacks: −55 mV for each 10¹⁴/cm² (Suarez-Segovia et al., IEEE Electron Device Letters), and −0.35 V from a cap of unknown dose (Sato et al., VLSI Symposium 2008). No measured shift was compared for Lu.", "limits": "There is no silicon channel, gate metal or fixed charge, and the layer was put at the interface by hand. The potentials have no explicit long-range electrostatics. PET-MAD's energies favour large dipoles more than r²SCAN's do, so it probably exaggerates differences between layers. The slab's free faces can set its gap. The melt's height is fixed by an assumed volume for each oxide, which the added thickness mostly repeats.", "note": "This is one small glass. Its step scatters from glass to glass by 0.6 to 1.2 V, depending on the layer, so only the mean of many is a prediction. A state's shares are as the DFT code divides it among the atoms, and another division would give other shares.", "zero_of_the_shifts": "The blank only adds HfO₂ to HfO₂, which should shift nothing, yet its vacuum step lies 0.21 ± 0.05 V from that of the stack with no layer, for an unknown cause. So the zero of these shifts is unsure by about that much, and those from the blank were mostly more negative than the measured ones.", "threshold_shift_of_all_cells_V": {"mean": -0.319, "standard_error": 0.07, "cells": 128, "mean_from_the_stack_with_no_layer": -0.106}, "r2SCAN": {"vacuum_step_hafnia_less_silica_eV": -1.943, "slab_gap_eV": 4.148, "highest_filled_state_shares": {"O": 0.93, "Si": 0.02, "Hf": 0.01, "Lu": 0.01, "La": 0.04}, "lowest_empty_state_shares": {"O": 0.4, "Si": 0.0, "Hf": 0.6, "Lu": 0.0, "La": 0.0}, "threshold_shift_V": 0.068, "largest_force_left_eV_per_angstrom": 0.705, "dopants": {"La": {"effective_coordination_number": 4.13, "oxygen_bond_angstrom": 2.355, "share_of_its_oxygens_on_Si": 0.4, "share_of_its_oxygens_on_Hf": 0.7}, "Lu": {"effective_coordination_number": 3.7, "oxygen_bond_angstrom": 2.119, "share_of_its_oxygens_on_Si": 0.5, "share_of_its_oxygens_on_Hf": 0.5}}, "Si_O_Si_bridges": 44, "oxygens_on_one_Si": 8, "O_O_bonds": 0}, "structure_from_the_learned_potentials": {"cell_angstrom": [10.5, 10.5, 28.0], "elements": "O Si Si Si O O O Si O O O Si Si O Si O Si Si Si O Si O O Si O O O Si Si O O O O O Si O O Si O O Si O O O O Si O O Si O O O O Si O Si O O O Si Si O O Si O O O O O O O O Hf O O Hf O O O O Hf O O Hf Hf O Hf O O O Hf O Hf O O O O O Hf O Hf O O O Hf O O Hf O O Hf Hf O O Hf O O O O Hf Hf O O O O Hf O Hf O O Hf O O O Hf O O O Hf O Hf O O Hf O Lu La O Lu O O La O O", "tags": "1110001111100100011011100101100111000101100000110010101100000111001000012121221112122112221111122121211122121111212222112211112222121122222211211111111111", "positions_angstrom": [[3.344, 1.322, 10.626], [3.725, 2.803, 11.198], [6.703, 6.955, 9.112], [1.159, 3.825, 5.979], [6.919, 7.622, 5.995], [6.469, 1.469, 6.216], [4.917, 2.795, 12.302], [2.059, 4.035, 13.315], [6.132, 1.652, 15.358], [7.695, 0.658, 11.226], [4.662, 9.627, 11.2], [8.874, 3.632, 6.305], [10.361, 4.846, 8.48], [10.484, 1.633, 15.091], [3.841, 4.795, 5.783], [1.033, 4.197, 7.566], [7.846, 0.888, 6.894], [7.174, 1.394, 9.821], [4.279, 0.163, 9.982], [4.77, 3.497, 5.384], [8.252, 4.405, 10.376], [9.97, 0.911, 10.061], [2.307, 5.611, 13.249], [8.081, 8.376, 6.879], [1.217, 0.791, 8.216], [9.859, 4.332, 9.936], [1.856, 8.238, 7.397], [2.583, 7.186, 13.111], [0.572, 10.432, 9.41], [8.982, 2.022, 6.598], [10.392, 9.069, 8.849], [4.073, 3.788, 9.914], [6.344, 8.308, 12.78], [8.125, 4.718, 11.946], [2.26, 1.358, 7.113], [3.602, 4.779, 7.382], [3.718, 9.927, 8.606], [9.307, 0.593, 11.509], [2.317, 4.683, 5.191], [7.559, 2.965, 9.97], [10.022, 2.58, 13.835], [7.567, 8.204, 8.438], [1.594, 2.268, 5.964], [10.159, 4.002, 5.353], [4.715, 6.122, 5.461], [6.066, 3.047, 6.267], [2.971, 3.374, 14.458], [5.616, 1.033, 9.678], [0.318, 7.854, 7.872], [0.245, 6.421, 8.646], [1.338, 7.815, 12.225], [8.157, 9.908, 6.338], [0.46, 3.869, 13.658], [4.162, 3.597, 8.325], [9.844, 1.761, 12.472], [5.213, 8.132, 11.658], [7.372, 3.883, 5.743], [3.384, 2.216, 7.926], [7.768, 0.681, 8.479], [3.17, 9.232, 7.23], [5.41, 7.195, 6.471], [2.355, 3.375, 11.863], [7.559, 5.665, 9.568], [0.972, 9.394, 12.068], [5.585, 6.609, 7.986], [2.811, 0.039, 6.337], [1.546, 9.921, 10.62], [9.612, 7.793, 6.752], [8.996, 4.578, 7.627], [4.389, 8.449, 6.539], [5.712, 3.369, 7.839], [5.845, 7.435, 10.368], [4.187, 0.035, 22.381], [3.96, 7.312, 12.252], [5.659, 0.036, 20.996], [2.874, 10.34, 18.607], [2.894, 8.793, 22.753], [8.179, 7.034, 20.801], [1.908, 0.255, 16.934], [7.06, 1.836, 19.151], [0.534, 1.829, 17.309], [8.182, 3.535, 20.802], [9.413, 5.464, 18.436], [4.187, 3.536, 22.383], [6.771, 5.288, 21.287], [9.395, 8.577, 18.436], [0.169, 5.237, 16.869], [5.654, 7.037, 20.993], [0.088, 1.785, 22.804], [0.087, 8.787, 22.806], [5.91, 1.777, 17.439], [6.947, 5.196, 19.13], [8.469, 3.493, 18.691], [9.702, 1.742, 18.954], [1.664, 5.264, 19.199], [2.934, 0.037, 20.795], [5.335, 8.784, 22.809], [1.694, 8.812, 19.202], [9.439, 3.535, 22.384], [3.882, 8.472, 17.929], [1.52, 5.29, 21.282], [2.021, 1.816, 19.009], [7.235, 0.118, 17.153], [8.51, 2.991, 14.362], [1.524, 1.788, 21.28], [0.403, 7.039, 20.991], [9.828, 9.623, 11.955], [6.774, 1.786, 21.289], [1.633, 3.655, 17.079], [9.678, 0.291, 16.923], [5.728, 8.961, 17.314], [8.155, 7.086, 18.717], [5.659, 3.537, 20.996], [6.949, 8.855, 19.152], [1.523, 8.788, 21.279], [0.408, 0.038, 20.99], [0.085, 5.287, 22.806], [5.332, 5.287, 22.809], [1.34, 6.872, 17.037], [2.902, 3.758, 18.606], [9.437, 7.036, 22.383], [8.185, 0.03, 20.803], [4.027, 5.591, 18.173], [4.748, 0.301, 18.088], [5.505, 9.222, 15.459], [8.607, 10.4, 18.679], [2.932, 3.538, 20.799], [9.442, 0.034, 22.382], [8.145, 5.288, 22.757], [8.148, 1.788, 22.758], [8.373, 1.237, 15.581], [2.892, 5.292, 22.752], [4.534, 3.229, 17.508], [7.114, 3.484, 17.19], [6.772, 8.786, 21.286], [2.927, 7.046, 20.797], [0.406, 3.538, 20.991], [2.895, 1.789, 22.752], [4.184, 7.038, 22.382], [5.335, 1.786, 22.809], [2.564, 7.046, 18.557], [1.427, 10.15, 13.398], [8.145, 8.786, 22.759], [5.804, 5.111, 17.293], [9.646, 3.329, 17.004], [6.226, 10.086, 13.774], [1.016, 9.187, 15.36], [6.668, 7.037, 17.244], [4.987, 3.225, 14.336], [2.59, 7.871, 14.556], [9.576, 5.947, 15.448], [7.952, 5.389, 14.029], [8.184, 10.393, 14.3], [5.862, 4.951, 15.271]]}, "structure_after_r2SCAN": {"cell_angstrom": [10.5, 10.5, 28.0], "elements": "O Si Si Si O O O Si O O O Si Si O Si O Si Si Si O Si O O Si O O O Si Si O O O O O Si O O Si O O Si O O O O Si O O Si O O O O Si O Si O O O Si Si O O Si O O O O O O O O Hf O O Hf O O O O Hf O O Hf Hf O Hf O O O Hf O Hf O O O O O Hf O Hf O O O Hf O O Hf O O Hf Hf O O Hf O O O O Hf Hf O O O O Hf O Hf O O Hf O O O Hf O O O Hf O Hf O O Hf O Lu La O Lu O O La O O", "tags": "1110001111100100011011100101100111000101100000110010101100000111001000012121221112122112221111122121211122121111212222112211112222121122222211211111111111", "positions_angstrom": [[3.25, 1.304, 10.518], [3.54, 2.77, 11.147], [6.721, 6.959, 9.089], [1.159, 3.825, 5.979], [6.919, 7.622, 5.995], [6.469, 1.469, 6.216], [4.67, 2.698, 12.32], [1.779, 4.074, 13.115], [5.708, 2.395, 15.302], [7.687, 0.611, 11.158], [4.74, 9.765, 11.159], [8.874, 3.632, 6.305], [10.361, 4.846, 8.48], [9.987, 2.197, 14.958], [3.841, 4.795, 5.783], [1.033, 4.197, 7.566], [7.846, 0.888, 6.894], [7.18, 1.423, 9.802], [4.28, 0.239, 9.898], [4.77, 3.497, 5.384], [8.242, 4.458, 10.347], [10.004, 0.911, 10.106], [2.37, 5.555, 12.852], [8.081, 8.376, 6.879], [1.217, 0.791, 8.216], [9.857, 4.351, 9.942], [1.856, 8.238, 7.397], [2.607, 7.138, 12.896], [0.573, 10.428, 9.407], [8.982, 2.022, 6.598], [10.392, 9.069, 8.849], [3.999, 3.786, 9.921], [6.006, 8.428, 12.941], [8.043, 4.957, 11.851], [2.26, 1.358, 7.113], [3.602, 4.779, 7.382], [3.718, 9.927, 8.606], [9.282, 0.725, 11.55], [2.317, 4.683, 5.191], [7.575, 2.982, 10.002], [9.596, 3.058, 13.636], [7.567, 8.204, 8.438], [1.594, 2.268, 5.964], [10.159, 4.002, 5.353], [4.715, 6.122, 5.461], [6.066, 3.047, 6.267], [2.588, 3.428, 14.34], [5.597, 1.147, 9.643], [0.318, 7.854, 7.872], [0.245, 6.421, 8.646], [1.255, 7.931, 12.389], [8.157, 9.908, 6.338], [0.173, 4.219, 13.37], [4.162, 3.597, 8.325], [9.549, 2.069, 12.37], [5.159, 8.204, 11.571], [7.372, 3.883, 5.743], [3.384, 2.216, 7.926], [7.768, 0.681, 8.479], [3.17, 9.232, 7.23], [5.41, 7.195, 6.471], [2.104, 3.267, 11.738], [7.544, 5.637, 9.442], [1.099, 9.545, 12.104], [5.585, 6.609, 7.986], [2.811, 0.039, 6.337], [1.551, 9.85, 10.572], [9.612, 7.793, 6.752], [8.996, 4.578, 7.627], [4.389, 8.449, 6.539], [5.712, 3.369, 7.839], [6.032, 7.51, 10.433], [3.628, 0.764, 22.206], [3.798, 7.372, 11.8], [5.101, 0.765, 20.822], [2.334, 11.108, 18.456], [2.336, 9.522, 22.579], [7.621, 7.763, 20.627], [1.399, 0.941, 16.784], [6.564, 2.496, 18.983], [-0.011, 2.468, 17.062], [7.624, 4.264, 20.628], [8.857, 6.228, 18.208], [3.629, 4.265, 22.209], [6.213, 6.017, 21.113], [8.828, 9.33, 18.434], [-0.295, 5.933, 16.718], [5.096, 7.766, 20.819], [-0.47, 2.514, 22.63], [-0.471, 9.516, 22.632], [5.404, 2.492, 17.317], [6.381, 5.989, 18.956], [8.009, 4.221, 18.517], [9.188, 2.46, 18.798], [1.102, 5.99, 18.995], [2.375, 0.766, 20.621], [4.776, 9.513, 22.634], [1.239, 9.522, 19.043], [8.881, 4.264, 22.21], [3.271, 9.188, 17.524], [0.962, 6.019, 21.107], [1.491, 2.542, 18.847], [6.635, 0.731, 16.95], [8.079, 3.484, 14.118], [0.966, 2.516, 21.106], [-0.155, 7.768, 20.816], [9.978, 9.92, 12.235], [6.216, 2.515, 21.114], [1.157, 4.357, 16.863], [9.029, 1.031, 16.794], [5.174, 9.688, 17.072], [7.578, 7.828, 18.544], [5.101, 4.266, 20.822], [6.323, 9.544, 18.979], [0.965, 9.517, 21.105], [-0.15, 0.766, 20.816], [-0.473, 6.016, 22.632], [4.774, 6.016, 22.635], [0.96, 7.577, 16.776], [2.362, 4.472, 18.41], [8.878, 7.765, 22.209], [7.627, 0.759, 20.629], [3.516, 6.312, 18.004], [4.227, 0.981, 17.948], [4.622, 10.066, 15.228], [8.024, 11.137, 18.528], [2.373, 4.267, 20.625], [8.883, 0.762, 22.208], [7.587, 6.017, 22.583], [7.59, 2.517, 22.584], [7.797, 1.748, 15.312], [2.333, 6.021, 22.578], [4.039, 3.939, 17.408], [6.605, 4.218, 17.1], [6.214, 9.515, 21.112], [2.369, 7.774, 20.623], [-0.152, 4.267, 20.817], [2.337, 2.518, 22.578], [3.626, 7.767, 22.207], [4.777, 2.515, 22.635], [2.066, 7.743, 18.402], [1.963, 10.353, 13.185], [7.587, 9.514, 22.585], [5.291, 5.823, 17.078], [9.186, 4.07, 16.86], [5.54, 10.5, 13.366], [2.051, 9.485, 15.249], [6.123, 7.789, 16.988], [4.616, 3.747, 14.145], [2.982, 7.609, 14.36], [9.195, 6.493, 15.198], [7.601, 5.961, 13.787], [7.437, 10.922, 14.03], [5.458, 5.529, 15.067]]}, "run_times": ["melt and quench of 2 cells with the learned potential PET-MAD, 64 runs (154 atoms): 2,233 to 4,545 s each on 4 vCPUs (AMD EPYC, Intel Xeon).", "r²SCAN relaxation, 128 runs (154 atoms): 103 to 852 s each on 16 vCPUs (AMD EPYC, Intel Xeon).", "HSE06 single point, 4 runs (154 atoms): 422 to 694 s each on 16 vCPUs (AMD EPYC)."]}